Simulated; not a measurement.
{"formula": "Na2BaHfF8", "space_group": "P2/m", "property": "relaxed structure and formation energy", "method": {"name": "r²SCAN", "program": "dft", "known_error": "On oxides and halides in our tests, it missed measured formation enthalpies by 0.07 eV per atom and volumes by 1% on average. Its competing phases and elements may have used any of our builds. Put on one zero, their energies agreed within 0.13 meV per atom in nine of ten, but about one magnetic run in fifty ended in another state."}, "notes": ["A learned potential took the relaxation's first steps, and DFT finished it. No distortion of lower symmetry was looked for, except any that an order of spins or orbitals brings, so the crystal may be unstable against one.", "The values with spin–orbit coupling rest on a further run, with no atom moved. All the others leave it out.", "The hull is built from a list of measured and predicted phases of these elements, in the same method. Most of those were relaxed by a learned potential and then loosely by DFT, which in a few left the potential's cell as it was.", "In our tests the cohesive energies of 22 transition metals missed by 0.4 eV per atom on average, and a compound carries its elements' errors in proportion.", "A label such as F1 counts that element's sites, in the structure's order.", "The formation energy is relative to bcc Na, bcc Ba, hcp Hf and F₂ molecules.", "Our list of phases has no other structure of this formula, so none was compared.", "The gap of a halide in r²SCAN is typically 25 to 35% too narrow, by our tests."], "values": {"formation_energy_eV_per_atom": -3.704, "energy_above_hull_meV_per_atom": 107, "cohesive_energy_eV_per_atom": 5.17, "band_gap_eV": 5.84, "gap_is_direct": true, "least_direct_gap_eV": 5.84, "density_g_per_cm3": 4.52, "volume_Å3_per_atom": 15.73, "magnetic_order": "none", "formation_energy_with_spin_orbit_eV_per_atom": -3.703, "band_gap_with_spin_orbit_eV": 5.83, "least_direct_gap_with_spin_orbit_eV": 5.83, "dimensions_of_bonding": 3, "is_polar": false, "nearest_neighbours_Å": {"Hf–F": 2.01, "Na–F": 2.28, "Ba–F": 2.54}, "neighbours": {"Na": "6 F (2 at 2.28, 2 at 2.31 and 2 at 2.58 Å)", "Ba": "8 F (2 at 2.54, 4 at 2.71 and 2 at 2.74 Å)", "Hf": "6 F (2 at 2.01 and 4 at 2.02 Å) [HfF₆ octahedron, angles 83 to 97°]", "F1": "2 Na at 2.31 Å and 2 Ba at 2.54 and 2.74 Å", "F2": "1 Hf at 2.01 Å and 2 Na at 2.58 Å", "F3": "1 Hf at 2.02 Å, 1 Na at 2.28 Å and 1 Ba at 2.71 Å"}, "shortest_distances_of_other_pairs_Å": {"Na–Na": 3.78, "Ba–Hf": 3.87, "Na–Ba": 4.0}, "lowest_mixture_of_other_formulas": [{"formula": "NaBaHfF7", "space_group": "Pnma", "share_of_atoms": 0.833, "formation_energy_eV_per_atom": -3.983, "structure_is_by_analogy": true}, {"formula": "NaF", "space_group": "Fm-3m", "share_of_atoms": 0.167, "formation_energy_eV_per_atom": -2.951, "structure_is_from": "the Materials Project"}], "energy_above_that_mixture_meV_per_atom": 107}, "structure": {"cell": {"a": 4.451, "b": 7.736, "c": 5.483, "beta": 90.38}, "sites": [["Na", "2i", 0, 0.2444, 0], ["Ba", "1g", 0.5, 0, 0.5], ["Hf", "1h", 0.5, 0.5, 0.5], ["F", "2m", 0.0285, 0, 0.7586], ["F", "2n", 0.1418, 0.5, 0.7198], ["F", "4o", 0.366, 0.3049, 0.2807]], "relaxed_in": "r²SCAN", "before_relaxation": {"source": "a calculated one from the Alexandria database", "space_group": "P2/m", "cell": {"a": 4.58, "b": 7.804, "c": 5.58, "beta": 91.03}, "sites": [["Na", "2i", 0, 0.2434, 0], ["Ba", "1g", 0.5, 0, 0.5], ["Hf", "1h", 0.5, 0.5, 0.5], ["F", "2m", 0.0428, 0, 0.7595], ["F", "2n", 0.1599, 0.5, 0.7214], ["F", "4o", 0.3538, 0.3063, 0.2883]]}}, "notes_on_the_results": {"notes": ["Through its 6 F, Na shares edges with 2 Na and 2 Ba, and corners with 2 Ba and 4 Hf. Through its 8 F, Ba shares edges with 4 Na, 2 Ba and 2 Hf, and corners with 4 Na. Through its 6 F, Hf shares edges with 2 Ba, and corners with 8 Na.", "No moments survive from a start with parallel spins.", "The band gap is direct, at Γ."]}, "run_times": {"relaxation_and_ground_state": ["The learned potential PET-MAD, first guess at the structure, which DFT may not use (12 atoms): 14 s on 4 vCPUs (AMD EPYC).", "r²SCAN single point, 3 runs (12 atoms): from 7 s (36 k-points) to 18 s (224 k-points) on 4 vCPUs (Intel Xeon), summing to 33 s.", "r²SCAN relaxation (12 atoms, 48 k-points, 6 steps): 15 s on 4 vCPUs (Intel Xeon).", "r²SCAN single point with band energies (12 atoms, 48 k-points, bands at 123 k-points): 12 s on 16 vCPUs (Intel Xeon).", "r²SCAN single point with band energies (12 atoms, 48 k-points, bands at 5 k-points): 7 s on 4 vCPUs (Intel Xeon).", "r²SCAN+SOC single point with band energies (12 atoms, 36 k-points, bands at 10 k-points): 8 s on 16 vCPUs (Intel Xeon).", "Together these used 9.9 vCPU-minutes."]}}